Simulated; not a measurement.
{"formula": "PbCO3", "space_group": "Pnma", "property": "point defect", "of": {"defect": "interstitial Pb"}, "method": {"name": "r²SCAN supercell at one k-point, searched from several starting structures in PBEsol, relaxed in VASP, given its energies by single points in our DFT code, corrected for its size, and set against HSE06's band edges", "program": "VASP 6.6.1 for the supercells' structures, with our DFT code for their energies, our DFT code for the band edges and the permittivity, and pydefect 0.10.1 for the correction", "known_error": "This sort of defect wasn't checked systematically, but donors' levels deeper than 0.1 eV were 0.4 eV from measured ones on average, and anion vacancies' 0.6 eV; formation energies were 0.5 eV off for Schottky and Frenkel pairs, nearly all in halides, and a like calculation of neutral oxygen vacancies was 0.8 eV off. All those tests but the oxygen vacancies' had VASP's energies for the supercells, and not our DFT code's. The cells weren't relaxed again in our DFT code, which would usually change the energies only slightly. A capture's relaxation and emission peak are more sensitive to that."}, "notes": ["Charges from +4 to 0 were calculated, in a supercell of 80 atoms whose images lie 10.5 Å apart. There, at one mean-value k-point, away from Γ, VASP relaxed twelve defect structures with PBEsol, and then, with r²SCAN, the best at each charge that the defect held. A relaxation stops, often at its first step in the second functional, once it is predicted to gain under 4 meV more in the first or 8 meV in the second, and that gain is counted. One that runs out of steps may have up to 50 meV left. The size correction (after Kumagai and Oba) uses a static permittivity of 20 to 34 by axis.", "The remaining notes are on the crystal's structure and ground state.", "The gap in r²SCAN is typically 20 to 30% too narrow, by our tests.", "With spin–orbit coupling a gap in r²SCAN is usually too narrow, so it needn't be nearer the real one than the gap without."], "caution": "Some of these results are doubtful; see the notes after them.", "values": {"host_band_gap_eV": 4.63, "stable_charges": [4, 2, 0], "further_charges_may_be_stable": true, "transition_levels": [{"charges": "+4/+2", "above_valence_band_eV": 0.35, "below_conduction_band_eV": 4.27}, {"charges": "+2/0", "above_valence_band_eV": 3.19, "below_conduction_band_eV": 1.43}], "formation_energy_with_fermi_level_at_valence_band_top_eV": {"+4": -3.41, "+3": -2.58, "+2": -2.7, "+1": 0.65, "0": 3.69}, "formation_energy_with_fermi_level_in_mid_gap_eV": 1.93, "growth_for_these_energies": {"favours_the_defect": "most", "chemical_potentials_from_elements_at_0_K_eV": {"Pb": -0.2}, "in_equilibrium_with": ["elemental C", "solid Pb₂O(CO₃) from the Materials Project"]}, "opposite_growth": {"chemical_potentials_from_elements_at_0_K_eV": {"Pb": -2.27}, "in_equilibrium_with": ["O₂ gas at 1000 K and 1 bar", "solid CO₂ from the Materials Project"], "adds_to_formation_energy_eV": 2.07}, "capture_of_a_carrier": {"charge_before": 0, "captures": "hole", "zero_phonon_line_eV": 3.04, "relaxation_energy_eV": 0.79, "mean_phonon_energy_meV": 47, "huang_rhys_factor": null, "classical_barrier_to_nonradiative_capture_eV": null, "emission_peak_if_radiative_eV": 2.25, "emission_width_at_300_K_eV": 0.53}}, "structure": {"cell": {"a": 6.094, "b": 5.189, "c": 8.529}, "sites": [["Pb", "4c", 0.2459, 0.25, 0.0831], ["C", "4c", 0.0886, 0.25, 0.7397], ["O", "4c", 0.097, 0.25, 0.5888], ["O", "8d", 0.0906, 0.0351, 0.8155]], "relaxed_in": "r²SCAN", "starting_structure": "a calculated one from the Materials Project"}, "ground_state": {"method": "r²SCAN", "program": "our DFT code", "energy_above_hull_meV_per_atom": 0, "magnetic_order": "none"}, "notes_on_the_results": {"notes": ["Aligned by the mean electrostatic potential, HSE06's valence-band top lies 0.52 eV below r²SCAN's, and its conduction-band bottom 0.30 eV above r²SCAN's, whose gap is 3.81 eV with the supercell's settings. These values leave out spin–orbit coupling, which narrows the ground state's gap by 0.27 eV. Unless it is said below, a deep level stays put while those edges move, so its depth changes by that edge's shift.", "The formation energies and levels are from single points in our DFT code with r²SCAN, at the same k-point, on the structures that VASP relaxed: the perfect cell's and the defect's at charges of +4, +3, +2, +1 and 0. The elements' energies are our DFT code's too, as the chemical potentials are. The structures, the spins, the orbitals that decide which states count and the relaxation that follows a capture are VASP's. So are r²SCAN's own gap and band edges above, and the energy by which the perfect crystal traps a carrier, which therefore compares only roughly with the energies here.", "The level (+4/+2) takes more than one electron at once (negative U), and there the charge +3 lies 0.48 eV higher. The level (+2/0) takes more than one electron at once (negative U), and there the charge +1 lies 0.16 eV higher.", "At a charge of +2, it has 7 O at 2.33 to 2.82 Å. At a charge of +4, it has 6 O at 2.12 to 2.41 Å, and 2 Pb atoms have moved 0.6 to 0.7 Å away from it. At a charge of 0, it has 4 O at 2.40 to 2.65 Å and 1 Pb at 2.92 Å, and one Pb atom has moved 1.5 Å away from it.", "From its element at 0 K, whatever else that would form, it costs 0.20 eV less.", "At a charge of 0 the defect can capture a hole from the valence-band top, which frees 3.04 eV. The atoms then move, by 4.5 amu^½ Å in mass-weighted distance, and give 0.79 eV to phonons, so the emission peaks at 2.25 eV. Of that relaxation, 0.36 eV is the correction for the cell's size, mostly for the ions' polarisation beyond it. The motion and its forces are only those within the cell. By the forces that set off that motion, the phonons' mean energy is 47 meV. That makes the band 0.45 eV wide at half its height in the cold, and 0.53 eV at 300 K. The classical barrier to capture and the Huang–Rhys factor are too sensitive to the small forces that were left on the initial structure to be given. Any error in HSE06's gap passes into these energies. This capture is at the level (+1/0), 3.04 eV above the valence-band top and 1.59 eV below the conduction-band bottom. That isn't among the levels above, since the state at a charge of +1 misses being stable by 0.16 eV where it comes nearest. In that state, with one unpaired electron and 62% of the atoms' spin on two Pb, it has 5 O at 2.38 to 2.82 Å and 1 C at 2.89 Å, and one Pb atom has moved 1.4 Å away from it. Stiff modes rule the phonons' mean energy, so a Huang–Rhys factor made from it would be a lower bound. The hole is taken from its band's edge, though by this method it first traps itself in this crystal, by 0.83 eV, which would lower the zero-phonon line by as much. In our tests in GaN, this method's emission peaks were 0.15 to 0.9 eV too low.", "No run was made at a negative charge, since the search stops where PBEsol shows no level of the defect's own for more electrons, so such a state isn't ruled out. Not every starting structure settled in the search for a distortion that traps an electron at a charge of +4, so a lower state at a charge of +3 may have been missed.", "These further numbers aren't settled. At a charge of +3 the search for a trapped electron found one that is bound by 4.26 eV, but its atoms hadn't come to rest. The distortion that traps the electron costs 0.31 eV, so that its light would peak at 0.05 eV.", "O₂ is taken as no richer than at 1000 K and 1 bar, and all else is at 0 K. With the Fermi level less than 1.35 eV above the valence-band top its energy is below zero, so it would form until it had pushed the Fermi level back.", "The size correction reaches 2.2 eV, so the energy at a charge of +4 is less sure. The level (+4/+2) lies inside r²SCAN's own valence band, and would leave the gap if it moved with that edge to HSE06's. By this method, the last hole at a charge of +4 is bound hardly more deeply, if at all, than one that traps itself in the perfect crystal, which gains 0.83 eV with its self-interaction avoided. So it may belong or pass to the host, and that charge may not be stable. Each charge's spin was chosen at a k-point that splits degenerate levels, and in PBEsol unless another came close there, so a higher one may be the true one. Only its likeliest places were calculated, so a lower one may have been missed. Only the nearest neighbours are listed, so longer bonds may be left out. In such a compound of Pb, HSE06's gap may be too wide as well as too narrow, and the levels' depths err with it. The edges' error also passes into the formation energies of charged states, and of those with a shallow or localised carrier.", "The remaining notes are on the crystal's structure and ground state.", "The crystal's relaxation began in space group P2_1/c with 20 atoms in the primitive cell, and ended within 0.03 Å of the higher symmetry of space group Pnma."]}, "run_times": {"this_property": ["Our DFT code, r²SCAN single point, 2 runs (20 atoms): 13 s (36 k-points) and 24 s (144 k-points) on 4 vCPUs (AMD EPYC).", "Our DFT code, HSE06 single point with band energies (20 atoms, 24 k-points, bands at 1 k-point): 44 s on 16 vCPUs (AMD EPYC).", "Our DFT code, r²SCAN single point with band energies (20 atoms, 90 k-points, bands at 4 k-points): 19 s on 4 vCPUs (AMD EPYC).", "Our DFT code, r²SCAN DFPT Γ-point phonons, permittivity and Born charges with their ground state (20 atoms, 36 k-points, further k-points of its own for the field's response): 36 s on 16 vCPUs (AMD EPYC).", "pydefect, finite-size charge corrections, 24 runs: 1 to 3 s each on 4 vCPUs, summing to 49 s.", "Our DFT code, r²SCAN single point, 6 runs (1 k-point): from 51 s (80 atoms) to 2.3 min (81 atoms, spin-polarised, charged cell) on 4 vCPUs (Intel Xeon), summing to 8.3 min.", "Its runs, timed or not, include those on the perfect crystal, and any on an element, but not those behind its hull of competing phases."]}}